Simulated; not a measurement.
{"formula": "CsKUF6", "space_group": "P312", "property": "relaxed structure and formation energy", "method": {"name": "r²SCAN+U (U = 1 eV on uranium)", "program": "dft", "known_error": "On oxides and halides of Ce and uranium in our tests, it missed measured formation enthalpies by 0.04 eV per atom on average."}, "notes": ["A learned potential took the relaxation's first steps, and DFT finished it. No distortion of lower symmetry was looked for, except any that an order of spins or orbitals brings, so the crystal may be unstable against one.", "The values with spin–orbit coupling rest on a further run, with no atom moved and the spins started along c. All the others leave it out.", "The hull is built from a list of measured and predicted phases of these elements, in the same method. Most of those were relaxed by a learned potential and then loosely by DFT, which in a few left the potential's cell as it was.", "The energies of the metals with a U, and of O₂, F₂ and Cl₂, each have a shift that is fitted to measured formation enthalpies.", "In our tests on fluorides of Cr and Co, the method favoured the metal's higher valence by about 0.2 eV per metal atom, which bears on the energy above the hull.", "The formation energy is relative to bcc Cs, bcc K, uranium's fitted energy and F₂'s fitted energy.", "Our list of phases has no other structure of this formula, so none was compared.", "The moments on uranium are the spins alone, without the orbital moment, which opposes the spin and is usually as large or larger. The real moments on uranium, and their order, may be quite different, or they may vanish.", "Uranium has no stable isotope, so this crystal is radioactive.", "The formation energy isn't corrected for spin–orbit coupling.", "In our tests on UO₂, CeO₂ and CeF₃, the gap in r²SCAN+U was about 1 to 3 eV too narrow (against the measured gaps in Chen and Kaltsoyannis, J. Phys. Chem. C 126, 11426, 2022; Lukens et al., Chemical Science, 2023; and Itoh et al., Journal of Luminescence, 2009).", "With spin–orbit coupling a gap in r²SCAN+U is usually too narrow, so it needn't be nearer the real one than the gap without.", "r²SCAN+U can choose the wrong magnetic order, or give one to a crystal that really has none."], "caution": "Some of these results are doubtful; see the notes after them.", "structure": {"cell": {"a": 6.638, "c": 5.872}, "sites": [["Cs", "1a", 0, 0, 0], ["K", "1d", "1/3", "2/3", 0.5], ["U", "1f", "2/3", "1/3", 0.5], ["F", "6l", 0.4007, 0.0511, 0.7067]], "relaxed_in": "r²SCAN+U (U = 1 eV on uranium)", "before_relaxation": {"source": "a calculated one from the Alexandria database", "space_group": "P312", "cell": {"a": 6.768, "c": 5.652}, "sites": [["Cs", "1a", 0, 0, 0], ["K", "1d", "1/3", "2/3", 0.5], ["U", "1f", "2/3", "1/3", 0.5], ["F", "6l", 0.4003, 0.0539, 0.7083]]}}, "values": {"formation_energy_eV_per_atom": -3.564, "energy_above_hull_meV_per_atom": 91, "band_gap_eV": 2.2, "gap_is_direct": true, "least_direct_gap_eV": 2.2, "density_g_per_cm3": 3.88, "volume_Å3_per_atom": 24.9, "magnetic_order": "ferromagnetic", "kind_of_order_is_decided_in_this_method": false, "net_moment_μB_per_formula_unit": 2.0, "band_gap_with_spin_orbit_eV": 1.82, "dimensions_of_bonding": 3, "is_polar": false, "nearest_neighbours_Å": {"U–F": 2.19, "K–F": 2.65, "Cs–F": 3.04}, "neighbours": {"Cs": "6 F at 3.04 Å [CsF₆ octahedron, angles 82 to 97°]", "K": "6 F at 2.65 Å", "U": "6 F at 2.19 Å [UF₆ octahedron, angles 84 to 92°]", "F": "1 U at 2.19 Å, 1 K at 2.65 Å and 1 Cs at 3.04 Å"}, "shortest_distances_of_other_pairs_Å": {"K–U": 3.83}, "lowest_mixture_of_other_formulas": [{"formula": "Cs2UF6", "space_group": "Cmcm", "share_of_atoms": 0.5, "formation_energy_eV_per_atom": -3.644, "structure_is_by_analogy": true}, {"formula": "K2UF6", "space_group": "Immm", "share_of_atoms": 0.5, "formation_energy_eV_per_atom": -3.667, "structure_is_from": "the Materials Project"}], "energy_above_that_mixture_meV_per_atom": 91}, "notes_on_the_results": {"notes": ["The lowest orders that were compared lie within 1 meV per magnetic atom of each other, so in this method the crystal would order only below about 10 K, if at all, unless other pairs of spins couple more strongly.", "The K₂UF₆ in the mixture lies 3 meV per atom below a measured form, which is in space group P-62m (COD 2106848).", "The magnetic order is undecided, since the lowest states are too close to rank with confidence.", "Occupations of the f shells' natural orbitals, out of 1 for each spin, with U = 1 eV on uranium: U, majority 1.00, 0.99, 0.11 × 2, 0.08, 0.04 × 2 and minority 0.09, 0.08 × 2, 0.04 × 2, 0.03, 0.00. These 5f orbitals are found without spin–orbit coupling, which would mix them, so the real states are combinations of them.", "The electrons with a U may settle in several states, and this is the lowest that a search found in this cell.", "The band gap is direct, at M. Both edges of the gap belong to the majority spin. The valence bands are as high at A, to within 0.01 eV."]}, "run_times": {"relaxation_and_ground_state": ["The learned potential PET-OMat, first guess at the structure, which DFT may not use (9 atoms): 11 s on 4 vCPUs (AMD EPYC).", "r²SCAN+U single point, 9 runs: from 15 s (9 atoms, 4×4×4 k-mesh, light settings) to 1.9 min (9 atoms, 288 k-points, spin-polarised) on 4 vCPUs (Intel Xeon), summing to 7.4 min.", "r²SCAN+U single point, 3 runs (18 atoms, spin-polarised): from 27 s to 37 s (both of those: 32 k-points, light settings) on 16 vCPUs (Intel Xeon), summing to 96 s.", "r²SCAN+U search for the lowest filling of the orbitals, 2 runs (9 atoms, 12 k-points, spin-polarised, light settings): 19 to 32 s each on 4 vCPUs (Intel Xeon).", "r²SCAN+U relaxation (9 atoms, 4×4×4 k-mesh, spin-polarised, 8 steps): 3.5 min on 4 vCPUs (Intel Xeon).", "r²SCAN+U single point with band energies, 2 runs (9 atoms, 288 k-points, spin-polarised): 30 s (bands at 42 k-points) and 40 s (bands at 63 k-points) on 16 vCPUs (Intel Xeon).", "r²SCAN+U single point with band energies (9 atoms, 36 k-points, bands at 14 k-points, spin-polarised): 77 s on 4 vCPUs (Intel Xeon).", "r²SCAN+U+SOC single point with band energies, 2 runs (9 atoms, 36 k-points): 86 s (bands at 14 k-points) and 3.2 min (with a search for the band edges over many further k-points) on 16 vCPUs (Intel Xeon).", "Together these used 2.8 vCPU-hours."]}}